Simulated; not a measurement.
{"formula": "Cu3Ni(OH)6Cl2", "space_group": "R-3m", "property": "band gap", "method": {"name": "HSE06, without phonons or spin–orbit coupling", "program": "dft", "known_error": "In our tests on 44 magnetic insulators of 3d metals, HSE06 missed the measured gap, mostly an edge of absorption, by 0.7 eV on average, and was usually too wide."}, "notes": ["Whether the gap is direct is judged in the zone of the magnetic cell, which is twice as large as the crystal's primitive cell and folds its bands.", "Excitations within a partly filled d shell can absorb light far below this gap.", "The remaining notes are on the crystal's structure and ground state.", "r²SCAN+U can choose the wrong magnetic order, or give one to a crystal that really has none."], "caution": "The crystal's structure or ground state is in some doubt; see the notes after the results.", "structure": {"cell": {"a": 6.879, "c": 13.688}, "sites": [["Cu", "9d", 0.5, 0, 0.5], ["Ni", "3a", 0, 0, 0], ["O", "18h", 0.1254, 0.8746, 0.1057], ["H", "18h", 0.1332, 0.8668, 0.5905], ["Cl", "6c", 0, 0, 0.3121]], "relaxed_in": "r²SCAN+U (U = 2.4 eV on Ni)", "starting_structure": "a calculated one from the Materials Project"}, "values": {"band_gap_eV": 3.81, "gap_type": "indirect", "least_direct_gap_eV": 3.88, "sizes_of_the_largest_moments_within_atomic_spheres_μB": {"Ni": 1.72, "Cu": 0.77}}, "ground_state": {"method": "r²SCAN+U", "program": "dft", "energy_above_hull_meV_per_atom": 0, "band_gap_eV": 1.4, "magnetic_order": "antiferromagnetic", "kind_of_order_is_decided_in_this_method": false}, "notes_on_the_results": {"notes": ["The remaining notes are on the crystal's structure and ground state.", "The magnetic order is undecided, since the lowest states are too close to rank with confidence.", "A non-collinear magnetic order, of which none was calculated, is likely to be lower.", "In its magnetic order, a distortion shifts atoms by up to 0.02 Å, which is averaged out in the structure that is given."]}, "run_times": {"this_property": ["HSE06 single point with band energies (36 atoms, 24 k-points, bands at 5 k-points, spin-polarised): 1.7 min on 16 vCPUs (AMD EPYC)."]}}